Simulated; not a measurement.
{"formula": "Cd(OH)2", "space_group": "Cm", "property": "piezoelectric response", "method": {"name": "r²SCAN, from the Berry phases and stresses of strained cells, the Born charges and the vibrations at Γ, at 0 K", "program": "dft", "known_error": "In our tests of r²SCAN on three crystals like wurtzite, d₃₃ was 2 to 20% from the measured one, and a soft crystal's coefficients, or those whose electrons' and atoms' parts largely cancel, can be much further off."}, "notes": ["The H nuclei's zero-point motion is left out, and can change the response greatly where a hydrogen bond is short or a group of atoms turns easily.", "The coefficients are the independent ones of one domain, in Voigt's notation, with x along a and y in the plane of a and b. e is for a held strain, and d for a free crystal. Both change sign in the inverted crystal.", "The remaining notes are on the crystal's structure and ground state.", "The gap of an oxide of Zn, Cd, In or tetravalent Sn in r²SCAN is often half the real one."], "caution": "The crystal's structure or ground state is in some doubt; see the notes after the results.", "values": {"largest_longitudinal_e_C_per_m2": 0.72, "largest_longitudinal_d_pC_per_N": 17.2, "largest_shear_d_pC_per_N": 41.9, "size_of_hydrostatic_d_pC_per_N": 5.9, "largest_longitudinal_g_mV_m_per_N": 218, "largest_thickness_coupling_k2_percent": 7.3, "largest_shear_thickness_coupling_k2_percent": 22.5, "largest_clamped_film_e31f_C_per_m2": 0.69, "largest_harvesting_figure_GPa": 6.5, "e_C_per_m2": {"e11": -0.53, "e12": -0.38, "e13": -0.07, "e15": 0.1, "e24": -0.17, "e26": -0.55, "e31": 0.15, "e32": -0.26, "e33": -0.39, "e35": -0.32}, "d_pC_per_N": {"d11": -10.9, "d12": -1.8, "d13": 8.5, "d15": 8.9, "d24": -6.9, "d26": -23.4, "d31": 15.1, "d32": -4.1, "d33": -15.1, "d35": -19.8}, "elastic_constants_GPa": {"C11": 86.7, "C12": 54.6, "C13": 55.8, "C22": 93.7, "C23": 44.6, "C33": 85.7, "C44": 21.9, "C55": 28.9, "C66": 23.4, "C15": 4.6, "C25": 1.0, "C35": -12.2, "C46": 0.7}}, "structure": {"cell": {"a": 6.721, "b": 10.226, "c": 3.428, "beta": 122.06}, "sites": [["Cd", "4b", 0, 0.1529, 0], ["O", "2a", 0.1119, 0, 0.6022], ["O", "2a", 0.688, 0, 0.6288], ["O", "4b", 0.3821, 0.2194, 0.3792], ["H", "2a", 0.2813, 0, 0.7776], ["H", "2a", 0.6747, 0, 0.3335], ["H", "4b", 0.4813, 0.141, 0.4766]], "relaxed_in": "r²SCAN", "starting_structure": "a calculated one from the Materials Project"}, "ground_state": {"method": "r²SCAN", "program": "dft", "energy_above_hull_meV_per_atom": 0, "magnetic_order": "none"}, "notes_on_the_results": {"notes": ["The longitudinal e is largest in size along (x, y, z) = (0.70, 0.70, 0.11), at −0.72 C/m². Of that, −0.09 comes from the electrons with the atoms held, and −0.63 from the atoms' shifts.", "A plate's most nearly longitudinal thickness vibration has a coupling k² of up to 7.3%, with the plate's normal along (x, y, z) = (0.70, 0.70, 0.10). Along it, the static permittivity with the cell held is 7.6, and the stiffness against stretching is 97 GPa. A shear thickness vibration's k² is up to 22.5%, with the normal along (x, y, z) = (−0.47, 0.00, 0.88). Its motion is along (x, y, z) = (0.85, 0.00, 0.53), with an e of 0.47 C/m² in size and a stiffness at zero field of 11.4 GPa. The static permittivity along that normal is 7.4.", "In a film that its substrate holds in the plane, the transverse coefficient e₃₁,f, which is the charge on its faces for a stretch in the plane, is up to 0.69 C/m² in size, with the film's normal along (x, y, z) = (−0.78, 0.00, 0.63). With that normal, e₃₁,f is −0.69 C/m² for a stretch along (x, y, z) = (0.63, 0.00, 0.78), against −0.30 for one across that. Of the −0.69, +0.06 comes from the electrons with the atoms held, and −0.75 from the atoms' shifts, to which the vibration at 160 cm⁻¹ (82% O and 11% Cd, by kinetic energy) gives −0.40. The harvesting figure e₃₁,f²/ε is up to 6.5 GPa, with the normal along (x, y, z) = (−0.79, 0.00, 0.61), where the film's relative permittivity is 8.4.", "In size, the largest longitudinal d is 17.2 pC/N, along (x, y, z) = (−0.91, 0.00, 0.41). The largest voltage coefficient g of a plate with electrodes on its faces, which is d over the free crystal's permittivity, both along its normal, is 218 mV m/N, along (x, y, z) = (−0.93, 0.00, 0.36). The largest shear coefficient of any cut is 41.9 pC/N in size, with the field along (x, y, z) = (−0.50, 0.00, 0.87), and the shear in a plane that contains the field. The hydrostatic coefficient, which is the polarisation that an equal pressure on all sides gives, is 5.9 pC/N in size.", "The remaining notes are on the crystal's structure and ground state.", "The crystal's relaxation moved far from the starting structure."]}, "run_times": {"this_property": ["r²SCAN DFPT Γ-point phonons, permittivity and Born charges with their ground state (10 atoms, 144 k-points, further k-points of its own for the field's response): 54 s on 16 vCPUs (Intel Xeon).", "r²SCAN single point with Berry-phase polarisation, 5 runs (10 atoms, 500 k-points): 28 to 36 s each on 4 vCPUs (Intel Xeon), summing to 2.8 min.", "r²SCAN single point with Berry-phase polarisation, 4 runs (10 atoms, 500 k-points): 11 to 17 s each on 16 vCPUs (Intel Xeon), summing to 57 s.", "Together these used 41 vCPU-minutes."]}}